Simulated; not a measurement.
{"formula": "Ba2CdReO6", "space_group": "Fm-3m", "property": "magnetic ground state among collinear orders", "method": {"name": "r²SCAN", "program": "dft", "known_error": "On insulators without a U in our tests, it told rightly whether a magnet has a net moment or is an antiferromagnet in 124 of 135, missed measured ordered moments by 0.4 μB on average, and gave an order to 9 of 22 that really have none. Its competing phases and elements may have used one too. Put on one zero, their energies agreed within 0.13 meV per atom in nine of ten, but about one magnetic run in fifty ended in another state."}, "notes": ["The moments are spins alone, and a site's is that within a sphere whose radius is about 0.4 of its atom's shortest bond. That holds only a third to three quarters of a 4d or 5d ion's spin.", "The values with spin–orbit coupling rest on a further run, with no atom moved and the spins started along c. All the others leave it out.", "The ground state's two gaps alone don't show whether spin–orbit coupling has inverted the bands.", "The magnetic orders were compared without spin–orbit coupling, which is strong on Re, and can change which is lowest."], "caution": "Some of these results are doubtful; see the notes after them.", "values": {"magnetic_order": "ferromagnetic", "kind_of_order_is_decided_in_this_method": true, "net_moment_μB_per_formula_unit": 1.0, "magnetisation_T": 0.08, "site_moments_μB": {"Re": 0.44}, "with_spin_orbit": {"sizes_of_spin_moments_μB": {"Re": 0.42}, "net_spin_moment_μB_per_formula_unit": 0.95}, "without_it_on_the_same_k_points": {"sizes_of_spin_moments_μB": {"Re": 0.44}, "net_spin_moment_μB_per_formula_unit": 1.0}, "list_of_orders_from_another_structure_or_filling": [{"order": "parallel spins", "energy_meV_per_magnetic_atom": 0}, {"order": "spins opposed in 1/3 of the Re–Re pairs at 5.89 Å", "energy_meV_per_magnetic_atom": 11.7}, {"order": "spins opposed in all of the Re–Re pairs at 5.89 Å", "energy_meV_per_magnetic_atom": 17.5}, {"order": "spins opposed in 2/3 of the Re–Re pairs at 5.89 Å", "energy_meV_per_magnetic_atom": 18.8}]}, "measured": ["Measured on Ba2CdReO6 (I4/m): saturation moment per atom 0.021 μB (polycrystal, 2 K, magnetometry at 7 T)."], "structure": {"cell": {"a": 8.34}, "sites": [["Ba", "8c", 0.25, 0.25, 0.25], ["Cd", "4a", 0, 0, 0], ["Re", "4b", 0.5, 0.5, 0.5], ["O", "24e", 0.2703, 0, 0]], "relaxed_in": "r²SCAN", "starting_structure": "a calculated one from the Materials Project"}, "ground_state": {"method": "r²SCAN", "program": "dft", "energy_above_hull_meV_per_atom": 0}, "notes_on_the_results": {"notes": ["By their coarse meshes of k-points, the list's energies can be several meV off.", "The runs in the list of orders had another structure, spin state or filling of the orbitals than the ground state, so their energies don't measure the coupling of its spins.", "This is the lowest state found from 13 collinear starts. The list's distances and energies, per Re, are from rougher runs with fewer k-points, on one structure close to the final one. With the two compared states relaxed and with the full k-points, the best other state lies 11.7 meV per Re higher.", "Parallel spins gain 24 meV per Re on leaving the crystal's symmetry, under which the electrons share a degenerate level's orbitals equally. That comes from filling some of those orbitals rather than others, together with the distortion, and mostly from the filling if the atoms hardly move.", "A distortion to a lower symmetry strains the crystal by up to 0.4% and shifts atoms by up to 0.02 Å, which is averaged out in the structure that is given.", "Without a U, the gap in r²SCAN of a compound with moments on an open d shell can be several times too narrow."]}}